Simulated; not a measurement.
{"property": "binding energies and charge levels of a defect pair", "host": "α-Al₂O₃", "formula": "Al2O3", "space_group": "R-3c", "defect": "La on a site of Al next to an interstitial H", "symbol": "La_Al–H_i", "method": "The defects' values and the gaps are calculated by DFT, and not measured. The main ones are the hybrid HSE06's, with PBE0's and r²SCAN's beside them where those were obtained. The program is the DFT code, a plane-wave PAW code, at 420 eV, with one mean-value k-point in each supercell. In every functional the cell is held at r²SCAN's lattice, and the host's sites and the distances between them are r²SCAN's. At each charge r²SCAN relaxed many starts in the small cell (sites, bonds made or broken, spins and random moves), and the best of those in the main cell. HSE06 then relaxed the best few at the charges that might be stable, with further starts where a carrier might settle on one atom. PBE0, whose gap is wider, relaxed HSE06's lowest states again. Charged cells have Kumagai and Oba's correction (Phys. Rev. B 89, 195205), by our own code, with the static permittivity. Band edges are the perfect crystal's in the same functional, a hybrid's from a coarse mesh plus r²SCAN's change to a fine one, and they aren't shifted to the measured gap. As a check of the size, r²SCAN's lowest structures were relaxed again in the large cell. There is no spin–orbit coupling, dispersion term or vibrational energy. Each run's spin is collinear and fixed. Open shells with no net spin were tried only on dangling bonds in a covalent crystal, or where some moments had turned over by themselves. Holes on separate anions were mostly tried only with parallel spins, so their net spin is undecided.", "known_error": "Against 60 measured levels of pairs, most of them in Si and none a deep one in an oxide, this method's HSE06 missed by 0.09 eV on average and by at most 0.42, so close levels or spins may be in the wrong order, and 14 of the 60 came out metastable or at or beyond a band's edge. Against 18 measured binding energies HSE06 missed by 0.21 eV on average and by at most 0.74, nearly always binding too strongly. Other functionals' values weren't checked against measurements. Levels in wide-gap oxides and nitrides are probably less sure, since they move with the share of exact exchange. The large cell moved about 95% of r²SCAN's levels and bindings by 0.09 eV or less, though it tends to move a layered host's further. Searching 61 defects again, with three times the random moves, found a lower state in HSE06 for 5 of them, by 0.2 to 0.5 eV, and at 7 of 183 stable charges.", "definitions": "The two parts are nearest neighbours of their kinds of site, and an interstitial lies beside its partner or on an atom beside it. A binding energy is the separate parts' energy less the pair's, so it's positive where they attract. At a fixed charge the parts share it in the cheapest way that their counted states allow, which may leave a hole (h⁺) or an electron (e⁻) to the crystal. At a given Fermi level each has its own stable charge, and electrons come and go at that level. A neutral defect is the lowest of its neutral state and its charged ones with their carriers given to the crystal, at the band's edge or self-trapped. Each charge has the lowest sites, shape and spin that were found for it, so a level may join states on unlike sites. Levels are thermodynamic. Stable charges, structures and unlabelled values are HSE06's. A level at or just beyond an edge is of a localised state, and may lie inside the real gap, above all where HSE06's is too narrow. Another functional's values are for the same charges, from its own valence band, and may lie outside its own gap. They're left out where no such state was obtained in it, or its lowest isn't counted. A state isn't counted if a carrier has over 30% of its weight spread on the far half of the atoms, so shallow, hydrogen-like levels are missing, and such a donor or acceptor shows as charged across the gap. Nor is one in which the host breaks down at an extreme charge, by joining its anions with more holes than the parts bring or by further atoms leaving their sites, though most that have a milder charge's shape do count, as do most pairs with v_O at +2. Such states weren't searched in full. A state's energy is its cell's less the perfect cell's, with its electrons exchanged at the valence band's top and no reservoir for its atoms. Its nearest atoms are in Å from its middle. An atom's moment is the spin in its share of the cell, which can be a neighbour's dangling bond's. A small v is a vacancy.", "notes_with_values_in_HSE06_unless_they_name_another_method": ["Some of these results are doubtful; see the notes after them."], "band_gap_eV": {"HSE06": 8.11, "PBE0": 8.86, "r2SCAN": 7.14}, "binding_energies": {"at_fixed_charge": [{"reaction": "La_Al(+2) + H_i(+1) → La_Al–H_i(+3)", "doubt": "Undecided, since in HSE06 it would move by +0.9 eV with the rearranged states that aren't counted.", "binding_eV": {"HSE06": -0.15, "PBE0": -0.15, "r2SCAN": -0.31, "r2SCAN_in_the_large_cell": -0.28}}, {"reaction": "La_Al(+1) + H_i(+1) → La_Al–H_i(+2)", "binding_eV": {"HSE06": 0.11, "PBE0": 0.11, "r2SCAN": 0.05, "r2SCAN_in_the_large_cell": 0.1}}, {"reaction": "La_Al(0) + H_i(+1) → La_Al–H_i(+1)", "binding_eV": {"HSE06": 0.46, "PBE0": 0.46, "r2SCAN": 0.46, "r2SCAN_in_the_large_cell": 0.48}}, {"reaction": "La_Al(0) + H_i(-1) → La_Al–H_i(-1)", "binding_eV": {"HSE06": 0.15, "PBE0": 0.15, "r2SCAN": 0.16, "r2SCAN_in_the_large_cell": 0.2}}], "by_fermi_level_in_HSE06": [{"fermi_level": "the valence band's top", "reaction": "La_Al(+2) + H_i(+1) → La_Al–H_i(+3)", "doubt": "Undecided, since in HSE06 it would move by +0.9 eV with the rearranged states that aren't counted.", "binding_eV": {"HSE06": -0.15}}, {"fermi_level": "mid-gap", "reaction": "La_Al(0) + H_i(+1) → La_Al–H_i(+1)", "binding_eV": {"HSE06": 0.46}}, {"fermi_level": "the conduction band's bottom", "reaction": "La_Al(0) + H_i(-1) → La_Al–H_i(-1)", "binding_eV": {"HSE06": 0.15}}], "between_neutral_defects_in_HSE06": {"binding_eV": {"HSE06": 0.03}, "with_their_carriers_in_the_crystal": []}}, "stable_charges_in_HSE06": [3, 2, 1, -1], "charge_transition_levels": [{"transition": "(+3/+2)", "above_valence_band_eV": {"HSE06": 0.1, "PBE0": 0.48, "r2SCAN": -0.51, "r2SCAN_in_the_large_cell": -0.52}, "below_conduction_band_in_HSE06_eV": 8.01}, {"transition": "(+2/+1)", "above_valence_band_eV": {"HSE06": 0.43, "PBE0": 0.81, "r2SCAN": -0.11, "r2SCAN_in_the_large_cell": -0.1}, "below_conduction_band_in_HSE06_eV": 7.68}, {"transition": "(+1/-1)", "above_valence_band_eV": {"HSE06": 5.64, "PBE0": 6.03, "r2SCAN": 4.8, "r2SCAN_in_the_large_cell": 4.78}, "below_conduction_band_in_HSE06_eV": 2.46}], "levels_of_metastable_charges_between": [{"transition": "(+1/0)", "above_valence_band_eV": {"HSE06": 6.5, "r2SCAN": 5.53}, "below_conduction_band_in_HSE06_eV": 1.61}, {"transition": "(0/-1)", "above_valence_band_eV": {"HSE06": 4.79, "r2SCAN": 4.06}, "below_conduction_band_in_HSE06_eV": 3.32}], "parts_alone": {"La_Al": {"stable_charges_in_HSE06": [2, 1, 0], "charge_transition_levels": [{"transition": "(+2/+1)", "above_valence_band_eV": {"HSE06": 0.36, "PBE0": 0.74, "r2SCAN": -0.15, "r2SCAN_in_the_large_cell": -0.14}, "below_conduction_band_in_HSE06_eV": 7.74}, {"transition": "(+1/0)", "above_valence_band_eV": {"HSE06": 0.78, "PBE0": 1.16, "r2SCAN": 0.3, "r2SCAN_in_the_large_cell": 0.28}, "below_conduction_band_in_HSE06_eV": 7.33}]}, "H_i": {"stable_charges_in_HSE06": [1, -1], "charge_transition_levels": [{"transition": "(+1/-1)", "above_valence_band_eV": {"HSE06": 5.49, "PBE0": 5.87, "r2SCAN": 4.64, "r2SCAN_in_the_large_cell": 4.64}, "below_conduction_band_in_HSE06_eV": 2.62}], "levels_of_metastable_charges_between": [{"transition": "(+1/0)", "above_valence_band_eV": {"HSE06": 6.06, "PBE0": 6.45, "r2SCAN": 5.1, "r2SCAN_in_the_large_cell": 5.1}, "below_conduction_band_in_HSE06_eV": 2.04}, {"transition": "(0/-1)", "above_valence_band_eV": {"HSE06": 4.91, "PBE0": 5.3, "r2SCAN": 4.18, "r2SCAN_in_the_large_cell": 4.17}, "below_conduction_band_in_HSE06_eV": 3.19}]}}, "states": [{"method": "HSE06", "charge": 3, "stable_for_fermi_levels_eV": [0.0, 0.1], "net_spin_μB": 2, "structure": "One La lies 0.55 Å from a 6-fold site of Al, with 10 O at 2.13 to 3.02 Å. One H lies between the sites, with 1 O at 0.98 Å. Those two atoms are 3.36 Å apart. Its largest moments, in μB, are 0.62 on O, 0.55 on O, 0.34 on O and 0.27 on O.", "energy_eV": {"HSE06": -5732.557}, "of_which_Kumagai_Oba_correction_eV": 1.963, "nearest_atoms": ["La -0.12 -0.96 1.37", "H 0.12 0.96 -1.37", "O 0.60 0.57 -0.60", "O -0.98 0.48 -2.62", "Al -0.14 -1.03 -1.85", "O 1.54 1.75 -2.68", "Al -0.17 2.05 0.44", "O -1.04 0.93 1.71", "O -1.41 -2.72 1.72", "O 2.07 -1.09 1.70", "Al 2.35 0.50 -1.41", "O -1.76 1.99 -0.50", "Al -0.12 1.86 -3.56", "O 0.67 -2.19 -0.58", "O -1.61 -0.95 -0.57", "O 0.81 3.26 -0.50", "O 1.52 -0.78 -2.66", "O 3.81 -2.28 1.54", "O -3.34 -3.64 1.50"], "next_state_found": {"method": "HSE06", "higher_by_eV": {"HSE06": 0.29}, "net_spin_μB": 2, "structure": "One H lies between the sites, with 1 O at 0.99 Å. One La lies 0.61 Å from a 6-fold site of Al, with 10 O at 2.14 to 2.99 Å and 1 H at 2.54 Å. Those two atoms are 2.54 Å apart. Its largest moments, in μB, are 0.61 on O, 0.56 on O, 0.34 on O and 0.28 on O."}}, {"method": "HSE06", "charge": 2, "stable_for_fermi_levels_eV": [0.1, 0.43], "net_spin_μB": 1, "structure": "One H lies between the sites, with 1 O at 0.98 Å. One La lies 0.56 Å from a 6-fold site of Al, with 11 O at 2.14 to 3.05 Å. Those two atoms are 3.38 Å apart. Its largest moments, in μB, are 0.55 on O and 0.34 on O.", "energy_eV": {"HSE06": -5732.462}, "of_which_Kumagai_Oba_correction_eV": 1.082, "nearest_atoms": ["H 0.92 -0.35 -1.37", "La -0.92 0.35 1.37", "O 0.79 0.25 -0.61", "O -0.08 -1.06 -2.63", "O 2.29 0.48 -2.69", "Al -0.96 0.42 -1.84", "Al 1.70 -1.15 0.44", "O 0.13 2.18 1.65", "O 0.32 -1.36 1.71", "O -3.10 0.17 1.72", "Al 1.61 1.82 -1.40", "O 0.85 -2.49 -0.51", "Al 1.56 -1.00 -3.56", "O -1.64 -0.91 -0.59", "O -1.56 1.71 -0.58", "O 3.24 -0.91 -0.50", "O 0.09 1.74 -2.66", "O -4.80 -1.03 1.52"], "next_state_found": {"method": "HSE06", "higher_by_eV": {"HSE06": 0.04}, "net_spin_μB": 1, "structure": "One La lies 0.54 Å from a 6-fold site of Al, with 10 O at 2.12 to 3.06 Å. One H lies between the sites, with 1 O at 0.98 Å. Those two atoms are 3.34 Å apart. Its largest moments, in μB, are 0.53 on O and 0.36 on O."}}, {"method": "HSE06", "charge": 1, "stable_for_fermi_levels_eV": [0.43, 5.64], "net_spin_μB": 0, "structure": "One H lies between the sites, with 1 O at 0.98 Å. One La lies 0.55 Å from a 6-fold site of Al, with 10 O at 2.13 to 3.06 Å. Those two atoms are 3.37 Å apart.", "energy_eV": {"HSE06": -5732.032}, "of_which_Kumagai_Oba_correction_eV": 0.38, "nearest_atoms": ["H 0.90 -0.35 -1.38", "La -0.90 0.35 1.38", "O 0.75 0.24 -0.61", "O -0.13 -1.07 -2.63", "O 2.24 0.48 -2.68", "Al -1.02 0.41 -1.81", "O -3.00 0.27 1.69", "O 0.09 2.22 1.67", "O 0.28 -1.41 1.73", "Al 1.65 -1.17 0.45", "Al 1.55 1.81 -1.39", "O 0.79 -2.51 -0.50", "Al 1.50 -1.01 -3.56", "O -1.69 -0.91 -0.58", "O -1.61 1.71 -0.58", "O 3.18 -0.92 -0.49", "O 0.04 1.73 -2.65"], "next_state_found": {"method": "HSE06", "higher_by_eV": {"HSE06": 0.26}, "net_spin_μB": 0, "structure": "One La lies 0.66 Å from a 6-fold site of Al, with 10 O at 2.10 to 3.00 Å and 1 H at 2.34 Å. One H lies between the sites, with 1 O at 0.98 Å. Those two atoms are 2.34 Å apart."}}, {"method": "HSE06", "charge": 0, "stable_for_fermi_levels_eV": null, "net_spin_μB": 1, "structure": "One La lies 0.53 Å from a 6-fold site of Al, with 9 O at 2.14 to 2.89 Å and 1 H at 2.82 Å. One H lies between the sites, with 2 Al at 1.90 to 2.02 Å and 6 O at 1.97 to 2.15 Å. Those two atoms are 2.82 Å apart. Its largest moments, in μB, are 0.65 on H.", "energy_eV": {"HSE06": -5725.534}, "of_which_Kumagai_Oba_correction_eV": 0}, {"method": "HSE06", "charge": -1, "stable_for_fermi_levels_eV": [5.64, 8.11], "net_spin_μB": 0, "structure": "One La lies 0.45 Å from a 6-fold site of Al, with 8 O at 2.15 to 2.99 Å and 1 H at 2.48 Å. One H lies between the sites, with 2 Al at 1.70 to 1.73 Å and 1 O at 2.00 Å. Those two atoms are 2.48 Å apart.", "energy_eV": {"HSE06": -5720.747}, "of_which_Kumagai_Oba_correction_eV": -0.059, "nearest_atoms": ["La -1.03 -0.61 0.33", "H 1.03 0.61 -0.33", "Al 1.22 0.68 -2.02", "Al 1.36 0.78 1.36", "O 1.02 -0.97 0.90", "O -0.60 0.78 -1.65", "O 0.27 2.23 0.77", "O -2.07 1.23 0.75", "O -2.21 -2.39 0.75", "O 2.30 -0.77 -1.46", "O 2.04 2.26 -1.46", "O 3.07 0.81 0.74", "O -0.25 -1.97 -1.50", "O -2.66 -0.74 -1.54"], "next_state_found": {"method": "HSE06", "higher_by_eV": {"HSE06": 0.19}, "net_spin_μB": 0, "structure": "One La lies 0.57 Å from a 6-fold site of Al, with 10 O at 2.13 to 3.08 Å. One H lies between the sites, with 2 Al at 1.60 to 1.62 Å. Those two atoms are 4.11 Å apart."}}, {"method": "HSE06", "charge": -2, "stable_for_fermi_levels_eV": null, "net_spin_μB": 1, "structure": "One La lies 0.45 Å from a 6-fold site of Al, with 7 O at 2.19 to 3.04 Å, 1 H at 2.33 Å and 1 Al at 2.78 Å. One H lies between the sites, with 2 Al at 1.66 to 1.67 Å. Those two atoms are 2.33 Å apart. Its largest moments, in μB, are 0.30 on La and 0.22 on Al.", "energy_eV": {"HSE06": -5712.232}, "of_which_Kumagai_Oba_correction_eV": 0.217}, {"method": "HSE06", "charge": -3, "stable_for_fermi_levels_eV": null, "net_spin_μB": 0, "structure": "One La lies 0.45 Å from a 6-fold site of Al, with 6 O at 2.19 to 2.51 Å, 1 H at 2.35 Å and 1 Al at 2.78 Å. One H lies between the sites, with 2 Al at 1.68 to 1.69 Å. Those two atoms are 2.35 Å apart. Of the host's other atoms, these have drawn apart: Al–O from 1.86 to 2.43 Å, Al–O from 1.97 to 2.79 Å, O–Al from 1.97 to 2.73 Å and Al–O from 1.86 to 2.48 Å.", "energy_eV": {"HSE06": -5703.77}, "of_which_Kumagai_Oba_correction_eV": 0.775}], "search": {"charges_tried": [-3, -2, -1, 0, 1, 2, 3], "r2SCAN_relaxations_in_the_small_cell": 489, "r2SCAN_relaxations_in_the_main_cell": 50, "HSE06_relaxations": 28}, "host_crystal": {"lattice": "relaxed in r²SCAN", "primitive_cell_Å": ["-4.7587 0.0000 0.0000", "2.3794 -4.1212 0.0000", "-2.3794 1.3737 4.3315"], "atoms_Å": ["Al -4.7587 0.0000 1.9243", "Al 0.0000 -2.7474 2.4072", "Al -2.3794 -1.3737 0.2415", "Al -2.3794 -1.3737 4.0901", "O -3.3008 0.0000 3.2487", "O -1.4579 -2.7474 1.0829", "O -3.1083 -2.8586 3.2487", "O -1.6504 0.1112 1.0829", "O -0.7289 -1.2626 3.2487", "O -4.0298 -1.4849 1.0829"], "static_permittivity_in_r2SCAN_xx_yy_zz": [9.3, 9.3, 11.3], "supercells": {"small": {"atoms": 80, "nearest_image_Å": 9.5}, "main": {"atoms": 190, "nearest_image_Å": 12.7, "matrix": [[-2, -3, -1], [0, 2, -1], [3, 0, -1]], "k_point": [0.23, -0.23, -0.25]}, "large": {"atoms": 380, "nearest_image_Å": 16.1}}}, "notes_on_the_results": {"notes_with_values_in_HSE06_unless_they_name_another_method": ["La_Al–H_i(+3) has a state in which atoms of the host have joined or left their sites to take the further holes, which isn't counted. It would lie under the less positive charges for a Fermi level below 0.69 eV. The state that is given lies 0.86 eV above it."]}, "run_times": ["search of many r²SCAN relaxations, four at a time, in the small cell, 10 runs (80 to 81 atoms): 572 to 1,986 s each on 16 vCPUs (AMD EPYC).", "r²SCAN relaxation, in the main cell, 51 runs: 32 to 289 s each on 8 vCPUs (AMD EPYC, Intel Xeon).", "HSE06 band edges, in the primitive cell (10 atoms): 9 s on 32 vCPUs (AMD EPYC).", "r²SCAN band edges, in the primitive cell, 2 runs (10 atoms): 8 to 29 s each on 32 vCPUs (AMD EPYC).", "HSE06 relaxation, in the main cell, 29 runs: 5 to 16 s each on one H100.", "r²SCAN relaxation, in the large cell: 32 s on 32 vCPUs (AMD EPYC).", "r²SCAN relaxation, in the large cell, 4 runs: 6 to 11 s each on one H100.", "PBE0 relaxation, in the main cell, 5 runs: 5 to 11 s each on one H100.", "PBE0 band edges, in the primitive cell (10 atoms): 10 s on 32 vCPUs (AMD EPYC)."]}